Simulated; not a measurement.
{"formula": "Ni4Zn3Sn", "space_group": "I4/mmm", "property": "relaxed structure and formation energy", "method": {"name": "r²SCAN", "program": "dft", "known_error": "On alloys and other crystals with few anions or none in our tests, it missed measured formation enthalpies by 0.05 eV per atom and volumes by 1.5% on average. Its competing phases and elements may have used any of our builds. Put on one zero, their energies agreed within 0.13 meV per atom in nine of ten, but about one magnetic run in fifty ended in another state."}, "notes": ["A learned potential took the relaxation's first steps, and DFT finished it. No distortion of lower symmetry was looked for, except any that an order of spins or orbitals brings, so the crystal may be unstable against one.", "The values with spin–orbit coupling rest on a further run, with no atom moved. All the others leave it out.", "The hull is built from a list of measured and predicted phases of these elements, in the same method. Most of those were relaxed by a learned potential and then loosely by DFT, which in a few left the potential's cell as it was.", "In our tests the cohesive energies of 22 transition metals missed by 0.4 eV per atom on average, and a compound carries its elements' errors in proportion.", "The states at the Fermi level are averaged over about 0.1 eV.", "A label such as Zn1 counts that element's sites, in the structure's order.", "The formation energy is relative to ferromagnetic fcc Ni, hcp Zn and grey Sn.", "Our list of phases has no other structure of this formula, so none was compared.", "r²SCAN puts grey tin, the reference for Sn, about 0.1 eV per atom too far below white tin, the metal (against the real difference in Mehl et al., arXiv:2010.07168). So a metal's formation energy can be about 0.1 eV too high for each Sn atom, as our fit to measured intermetallics also finds, with a wide scatter. That changes its energy above the hull only where elemental Sn is a competing phase."], "structure": {"cell": {"a": 3.985, "c": 12.6}, "sites": [["Ni", "8g", 0, 0.5, 0.1318], ["Zn", "2a", 0, 0, 0], ["Zn", "4e", 0, 0, 0.2474], ["Sn", "2b", 0, 0, 0.5]], "relaxed_in": "r²SCAN", "before_relaxation": {"source": "a calculated one from the Alexandria database", "space_group": "I4/mmm", "cell": {"a": 4.198, "c": 11.838}, "sites": [["Ni", "8g", 0, 0.5, 0.1301], ["Zn", "2a", 0, 0, 0], ["Zn", "4e", 0, 0, 0.2459], ["Sn", "2b", 0, 0, 0.5]]}}, "values": {"formation_energy_eV_per_atom": -0.191, "energy_above_hull_meV_per_atom": 53, "cohesive_energy_eV_per_atom": 3.48, "band_gap_eV": 0.0, "states_at_fermi_level_per_eV_per_atom": 0.58, "unenhanced_sommerfeld_coefficient_mJ_per_K2_per_mol_of_atoms": 1.38, "density_g_per_cm3": 9.12, "volume_Å3_per_atom": 12.51, "magnetic_order": "none", "formation_energy_with_spin_orbit_eV_per_atom": -0.19, "band_gap_with_spin_orbit_eV": 0.0, "states_at_fermi_level_with_spin_orbit_per_eV_per_atom": 0.59, "dimensions_of_bonding": 3, "is_polar": false, "nearest_neighbours_Å": {"Ni–Zn": 2.47, "Ni–Sn": 2.59}, "neighbours": {"Ni": "6 Zn (2 at 2.47, 2 at 2.51 and 2 at 2.59 Å), 2 Sn at 2.59 Å and 4 Ni at 2.82 Å", "Zn1": "8 Ni at 2.59 Å and 4 Sn at 2.82 Å", "Zn2": "8 Ni (4 at 2.47 and 4 at 2.51 Å) and 4 Zn at 2.82 Å", "Sn": "8 Ni at 2.59 Å and 4 Zn at 2.82 Å"}, "shortest_distances_of_other_pairs_Å": {"Sn–Sn": 3.99}, "lowest_mixture_of_other_formulas": [{"formula": "NiZn", "space_group": "P4/mmm", "share_of_atoms": 0.706, "formation_energy_eV_per_atom": -0.254, "structure_is_from": "the Materials Project"}, {"formula": "Ni6Sn5", "space_group": "C2/c", "share_of_atoms": 0.243, "formation_energy_eV_per_atom": -0.226, "structure_is_from": "our own calculations"}, {"formula": "Ni2Zn3Sn2", "space_group": "P6_3/mmc", "share_of_atoms": 0.051, "formation_energy_eV_per_atom": -0.192, "structure_is_by_analogy": true}], "energy_above_that_mixture_meV_per_atom": 53}, "notes_on_the_results": {"notes": ["No lower state came from starting with parallel or opposed spins."]}, "run_times": {"relaxation_and_ground_state": ["The learned potential PET-OMat, first guess at the structure, which DFT may not use (8 atoms): 7 s on 4 vCPUs (Intel Xeon).", "r²SCAN single point, 12 runs: from 9 s (8 atoms, 400 k-points, light settings) to 25 s (16 atoms, 196 k-points, spin-polarised, light settings) on 4 vCPUs (AMD EPYC), summing to 3.1 min.", "r²SCAN relaxation, 2 runs (8 atoms, 400 k-points): 14 s (2 steps) and 28 s (10 steps) on 4 vCPUs (AMD EPYC).", "r²SCAN relaxation (8 atoms, 972 k-points, 5 steps): 12 s on 16 vCPUs (AMD EPYC).", "r²SCAN single point with band energies (8 atoms, 512 k-points, bands at 210 k-points): 20 s on 4 vCPUs (AMD EPYC).", "r²SCAN single point with density of states (8 atoms, 243 k-points, 1,944-point k-mesh for the density of states): 13 s on 4 vCPUs (AMD EPYC).", "r²SCAN+SOC single point with density of states (8 atoms, 243 k-points, 1,944-point k-mesh for the density of states): 20 s on 16 vCPUs (AMD EPYC).", "Together these used 26 vCPU-minutes."]}}